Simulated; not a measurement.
{"formula": "LiInCl2", "space_group": "Ima2", "property": "spin–orbit splittings at the band edges", "method": {"name": "r²SCAN with spin–orbit coupling", "program": "dft", "known_error": "In our tests on 11 semiconductors with no atom heavier than tellurium, r²SCAN's split-off energies were typically 5% under the measured ones (in Carrier and Wei, arXiv:cond-mat/0403409), while its gaps are usually too narrow, and its spin splittings have had only one test against measurement (Sakano et al., arXiv:1205.3005)."}, "notes": ["The bands, and so the gap, were made self-consistent with spin–orbit coupling, with no atom moved.", "Coordinates of k are in the reciprocal axes of the conventional cell.", "The remaining notes are on the crystal's structure and ground state.", "The gap of a halide in r²SCAN+rVV10 is typically 25 to 35% too narrow, by our tests."], "values": {"r²SCAN_gap_without_the_coupling_eV": 2.35, "r²SCAN_gap_with_the_coupling_eV": 2.32, "valence_top_at": "near k = (0.69, 0, 0)", "conduction_bottom_at": "near k = (0, 0.96, 0)", "valence_spin_splitting_meV": 5, "conduction_spin_splitting_meV": 8, "conduction_spin_splitting_coefficient_α_eV_Å": 0.14}, "structure": {"cell": {"a": 6.943, "b": 9.274, "c": 6.223}, "sites": [["Li", "4b", 0.25, 0.1355, 0], ["In", "4b", 0.25, 0.6484, 0.0523], ["Cl", "4a", 0, 0, 0.8471], ["Cl", "4b", 0.25, 0.1284, 0.3702]], "relaxed_in": "r²SCAN+rVV10", "starting_structure": "a calculated one from the Alexandria database"}, "ground_state": {"method": "r²SCAN+rVV10", "program": "dft", "energy_above_hull_meV_per_atom": 34, "magnetic_order": "none"}, "notes_on_the_results": {"notes": ["Without the coupling, neither edge is a threefold level that lies clear of the other bands, so no split-off energy is given.", "Spins at the valence edge: the band's two branches lie 4.7 meV apart. The edge is a valley away from the k-points at which time reversal makes them meet, so it has no linear coefficient.", "Spins at the conduction edge: the band's two branches lie 8.0 meV apart. The edge lies 0.028 Å⁻¹ from the zone-boundary point k = (0, 1, 0), where time reversal makes them meet, and 1.6 meV lower than the band there. Near that point they part by 2αk, with a linear coefficient α of 0.14 eV Å along [0 1 0], 0.11 along [1 0 0], and next to nothing at right angles to both. The spins circle round the point at right angles to k, in Rashba's pattern. Their component along any one axis makes up at most 61% of their squared length, with each direction of k weighted by its splitting squared. Rashba's pattern makes up 99% of the spins' squared length, with the same weights.", "The remaining notes are on the crystal's structure and ground state.", "The crystal's relaxation began in space group Pna2_1 with 16 atoms in the primitive cell, and ended within 0.03 Å of the higher symmetry of space group Ima2."]}, "run_times": {"this_property": ["r²SCAN single point, 2 runs (8 atoms): 7 s (48 k-points) and 13 s (192 k-points) on 4 vCPUs (Intel Xeon).", "r²SCAN single point with band energies, 2 runs (8 atoms, 48 k-points): 8 s (bands at 11 k-points) and 18 s (bands at 71 k-points) on 4 vCPUs (Intel Xeon).", "r²SCAN+SOC single point with band energies (8 atoms, 48 k-points, with a search for the band edges over many further k-points): 20 s on 16 vCPUs (Intel Xeon).", "Together these used 8.4 vCPU-minutes."]}}